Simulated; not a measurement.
{"material": "amorphous SiO₂/largely crystalline HfO₂ with an oxide layer of 75% Zr and 25% Sc", "family": "dipole layers between amorphous silica and largely crystalline hafnia", "design": {"dopant": "Zr", "codopant": "Sc", "share": 25}, "added_cations_1e14_per_cm2": {"Sc": 1.81, "Zr": 5.44}, "method": "Learned potentials made this structure. NEP89 quenched the two films, and PET-MAD relaxed them, and then, with every mass set to 25 u, melted the middle of the stack at 5000 K, held it at 3200 K for 4.5 ps, cooled it to 1400 K in 9 ps and then to 100 K, and relaxed it. r²SCAN at 500 eV (PAW, Γ point, dipole correction) then relaxed it for up to 12 steps, towards 0.12 eV/Å. Atoms tagged 0 stayed where the potentials put them, and those tagged 2 moved as one body. The undoped stacks' and crystalline oxides' values were calculated beforehand in the DFT code, with the same PAW files. A threshold shift is the vacuum step of a blank, which is the same stack with a layer of HfO₂, less this stack's.", "check_against_measurements": "This method missed its check: for six elements, differences between mean shifts were 0.32 V off, where 0.25 was allowed and predicting no change gives 0.44. That supports a large change's direction, and not its size. The other quantities are unchecked. Measured with Sc alone, in other stacks: −0.05 V for a whole film of its oxide, with fixed charge taken out (Adachi et al., ECS Transactions 11(4), 157, 2007). No measured shift was compared for Zr.", "limits": "There is no silicon channel, gate metal or fixed charge, and the layer was put at the interface by hand. The potentials have no explicit long-range electrostatics. PET-MAD's energies favour large dipoles more than r²SCAN's do, so it probably exaggerates differences between layers. The slab's free faces can set its gap. The melt's height is fixed by an assumed volume for each oxide, which the added thickness mostly repeats.", "note": "This is one small glass. Its step scatters from glass to glass by 0.6 to 1.2 V, depending on the layer, so only the mean of many is a prediction. A state's shares are as the DFT code divides it among the atoms, and another division would give other shares.", "zero_of_the_shifts": "The blank only adds HfO₂ to HfO₂, which should shift nothing, yet its vacuum step lies 0.26 ± 0.05 V from that of the stack with no layer, for an unknown cause. So the zero of these shifts is unsure by about that much, and those from the blank were mostly more negative than the measured ones. This layer's mean shift is negative from the blank and positive from the stack with no layer, so the calculation doesn't show which way it moves a threshold.", "threshold_shift_of_all_cells_V": {"mean": -0.095, "standard_error": 0.066, "cells": 127, "mean_from_the_stack_with_no_layer": 0.167}, "r2SCAN": {"vacuum_step_hafnia_less_silica_eV": -0.974, "slab_gap_eV": 4.243, "highest_filled_state_shares": {"O": 0.95, "Si": 0.02, "Hf": 0.01, "Zr": 0.02, "Sc": 0.0}, "lowest_empty_state_shares": {"O": 0.39, "Si": 0.0, "Hf": 0.61, "Zr": 0.0, "Sc": 0.0}, "threshold_shift_V": 0.206, "largest_force_left_eV_per_angstrom": 0.069, "dopants": {"Sc": {"effective_coordination_number": 4.36, "oxygen_bond_angstrom": 2.078, "share_of_its_oxygens_on_Si": 0.11, "share_of_its_oxygens_on_Hf": 0.56}, "Zr": {"effective_coordination_number": 4.72, "oxygen_bond_angstrom": 2.039, "share_of_its_oxygens_on_Si": 0.54, "share_of_its_oxygens_on_Hf": 0.29}}, "Si_O_Si_bridges": 40, "oxygens_on_one_Si": 15, "O_O_bonds": 0}, "structure_from_the_learned_potentials": {"cell_angstrom": [10.5, 10.5, 29.0], "elements": "O Si Si O O Si Si O O Si O O O O O O Si Si O O O O O Si O O O O O Si O O Si Si Si O O O O O Si O Si O O Si O Si O O O O O O Si Si Si O Si O Si O O O O O Si Si Si O O O O O Hf O O O O O Hf O Hf O Hf O O O O Hf O O O O O Hf O Hf Hf O Hf O O Hf Hf O O O O Hf O O Hf O O Hf Hf O Hf Hf O Hf Hf O O O Hf O O O O Hf O Hf O O Hf Hf O O O O O O O O O Zr O Zr O O O Sc O Sc O Zr Zr O O O Zr O O O Zr", "tags": "10001001011011011111001100001111101001110010110010011001110010110010011122221221212122121122222112222121121211221221121211111121211221122211111111111111111111111111111", "positions_angstrom": [[1.811, 9.207, 10.256], [0.858, 0.258, 6.561], [0.683, 7.931, 6.213], [0.767, 7.976, 7.843], [10.197, 4.058, 12.72], [5.648, 7.048, 6.468], [1.409, 3.101, 6.626], [5.949, 5.838, 13.657], [6.904, 7.275, 5.416], [2.805, 1.982, 15.292], [0.991, 6.654, 13.757], [8.52, 2.298, 8.089], [3.999, 1.463, 16.269], [4.452, 2.204, 11.88], [2.857, 6.079, 7.933], [4.319, 9.572, 11.239], [2.889, 2.493, 12.275], [5.189, 3.013, 10.669], [6.467, 2.004, 10.313], [3.701, 8.262, 9.092], [10.346, 3.455, 6.368], [1.143, 9.414, 5.679], [1.426, 1.407, 15.849], [8.44, 9.379, 10.286], [4.306, 6.373, 5.812], [8.108, 4.556, 6.867], [7.948, 8.412, 7.5], [8.141, 2.042, 5.616], [8.319, 0.017, 11.409], [7.794, 2.673, 9.581], [10.273, 6.061, 10.852], [2.493, 6.249, 10.635], [6.153, 5.748, 12.054], [8.178, 8.204, 5.879], [5.01, 8.482, 12.253], [1.36, 10.481, 8.084], [1.685, 6.778, 5.685], [3.436, 0.624, 9.25], [6.945, 9.464, 9.504], [10.416, 1.447, 12.846], [8.206, 0.493, 6.169], [6.148, 6.028, 7.616], [9.442, 2.685, 12.372], [6.993, 0.261, 7.264], [2.74, 1.607, 13.66], [3.372, 9.665, 9.977], [1.627, 2.932, 8.213], [8.802, 3.104, 6.692], [9.847, 9.473, 9.436], [5.395, 8.51, 7.197], [6.852, 3.969, 9.118], [8.919, 2.768, 10.767], [5.442, 4.49, 11.308], [9.749, 0.4, 6.683], [2.838, 5.842, 6.339], [2.718, 2.171, 9.369], [8.732, 6.385, 10.655], [7.727, 5.591, 11.66], [6.639, 9.308, 7.932], [1.596, 1.596, 5.993], [2.865, 4.782, 16.329], [2.412, 4.269, 6.053], [5.567, 7.166, 11.445], [2.534, 4.038, 12.476], [9.667, 7.594, 5.69], [8.064, 9.692, 5.174], [3.006, 6.836, 9.314], [0.899, 9.18, 8.934], [7.376, 5.182, 8.184], [8.368, 6.059, 9.09], [2.048, 2.082, 10.866], [4.057, 3.119, 9.455], [4.548, 6.53, 22.014], [4.218, 8.28, 23.825], [3.07, 10.03, 23.399], [7.027, 4.78, 23.779], [8.319, 4.58, 19.66], [9.472, 8.283, 23.822], [7.07, 10.033, 21.82], [0.27, 2.999, 18.314], [0.406, 1.28, 22.293], [4.031, 8.103, 16.15], [5.663, 4.779, 22.301], [8.108, 2.619, 17.758], [3.073, 3.03, 23.397], [1.775, 4.785, 23.775], [4.44, 5.197, 16.477], [7.076, 6.524, 21.818], [9.809, 4.808, 16.286], [7.251, 9.977, 19.685], [4.546, 3.03, 22.006], [4.544, 10.033, 22.015], [9.797, 6.534, 22.009], [1.774, 1.28, 23.765], [9.471, 4.785, 23.826], [1.938, 10.22, 19.667], [5.95, 8.271, 20.033], [8.326, 6.53, 23.402], [5.661, 1.282, 22.304], [9.469, 1.276, 23.821], [8.324, 3.031, 23.407], [9.464, 1.141, 16.135], [1.82, 3.034, 21.813], [1.82, 3.137, 19.655], [4.558, 4.936, 18.671], [7.076, 3.031, 21.821], [3.587, 6.893, 18.786], [9.796, 3.034, 22.017], [0.677, 1.321, 20.181], [9.738, 1.247, 18.261], [9.79, 10.03, 22.004], [7.03, 8.28, 23.771], [9.8, 4.854, 18.275], [1.82, 10.027, 21.812], [1.825, 6.53, 21.813], [7.105, 2.917, 19.602], [7.313, 6.535, 19.7], [4.215, 1.285, 23.825], [4.91, 8.254, 17.89], [3.073, 6.529, 23.4], [3.163, 4.694, 20.162], [4.635, 1.091, 18.139], [1.932, 6.395, 19.727], [7.123, 4.364, 15.76], [0.57, 4.83, 20.129], [9.737, 8.19, 16.368], [0.411, 4.784, 22.298], [5.986, 6.389, 18.109], [1.777, 8.282, 23.769], [8.416, 1.25, 19.84], [0.991, 8.284, 20.076], [8.324, 10.03, 23.401], [7.027, 1.284, 23.78], [9.902, 8.266, 18.426], [6.014, 10.054, 17.936], [4.217, 4.776, 23.82], [0.41, 8.284, 22.294], [5.659, 8.281, 22.301], [6.795, 7.885, 16.095], [5.856, 1.154, 20.085], [5.916, 4.821, 20.201], [8.532, 8.318, 20.007], [8.889, 9.838, 14.23], [3.038, 1.564, 19.286], [8.15, 2.377, 13.403], [0.569, 10.093, 18.247], [3.583, 9.698, 18.634], [1.092, 5.412, 12.206], [3.831, 7.932, 13.201], [7.928, 2.528, 15.673], [6.124, 9.332, 13.039], [0.629, 6.513, 18.154], [8.443, 7.934, 10.98], [0.03, 6.461, 15.648], [2.74, 3.612, 15.26], [7.993, 9.46, 16.082], [2.07, 6.126, 15.926], [2.645, 7.856, 14.72], [6.145, 6.025, 15.633], [6.934, 0.869, 15.251], [5.413, 3.037, 18.348], [8.55, 9.898, 18.026], [0.241, 0.42, 14.562], [2.605, 4.253, 17.854], [8.652, 6.595, 18.218], [1.458, 9.364, 14.615], [7.487, 0.268, 13.213]]}, "structure_after_r2SCAN": {"cell_angstrom": [10.5, 10.5, 29.0], "elements": "O Si Si O O Si Si O O Si O O O O O O Si Si O O O O O Si O O O O O Si O O Si Si Si O O O O O Si O Si O O Si O Si O O O O O O Si Si Si O Si O Si O O O O O Si Si Si O O O O O Hf O O O O O Hf O Hf O Hf O O O O Hf O O O O O Hf O Hf Hf O Hf O O Hf Hf O O O O Hf O O Hf O O Hf Hf O Hf Hf O Hf Hf O O O Hf O O O O Hf O Hf O O Hf Hf O O O O O O O O O Zr O Zr O O O Sc O Sc O Zr Zr O O O Zr O O O Zr", "tags": "10001001011011011111001100001111101001110010110010011001110010110010011122221221212122121122222112222121121211221221121211111121211221122211111111111111111111111111111", "positions_angstrom": [[1.845, 9.236, 10.231], [0.858, 0.258, 6.561], [0.683, 7.931, 6.213], [0.767, 7.976, 7.843], [10.198, 3.96, 12.595], [5.648, 7.048, 6.468], [1.409, 3.101, 6.626], [5.778, 5.905, 13.441], [6.904, 7.275, 5.416], [2.593, 1.726, 14.996], [0.82, 6.554, 13.495], [8.52, 2.298, 8.089], [3.793, 1.222, 15.952], [4.462, 2.17, 11.775], [2.857, 6.079, 7.933], [4.381, 9.64, 11.098], [2.874, 2.382, 12.12], [5.176, 3.004, 10.571], [6.459, 1.986, 10.26], [3.691, 8.267, 9.025], [10.346, 3.455, 6.368], [1.143, 9.414, 5.679], [1.22, 1.16, 15.562], [8.44, 9.376, 10.276], [4.306, 6.373, 5.812], [8.108, 4.556, 6.867], [7.948, 8.412, 7.5], [8.141, 2.042, 5.616], [8.255, 0.07, 11.315], [7.784, 2.656, 9.545], [10.24, 5.978, 10.692], [2.504, 6.236, 10.597], [6.081, 5.775, 11.87], [8.178, 8.204, 5.879], [4.919, 8.45, 12.095], [1.36, 10.481, 8.084], [1.685, 6.778, 5.685], [3.491, 0.613, 9.082], [6.938, 9.411, 9.5], [10.361, 1.333, 12.711], [8.206, 0.493, 6.169], [6.148, 6.028, 7.616], [9.434, 2.594, 12.247], [6.993, 0.261, 7.264], [2.681, 1.375, 13.387], [3.39, 9.692, 9.871], [1.627, 2.932, 8.213], [8.802, 3.104, 6.692], [9.853, 9.462, 9.435], [5.395, 8.51, 7.197], [6.852, 3.969, 9.118], [8.951, 2.732, 10.658], [5.379, 4.497, 11.171], [9.749, 0.4, 6.683], [2.838, 5.842, 6.339], [2.74, 2.13, 9.26], [8.714, 6.4, 10.604], [7.674, 5.604, 11.572], [6.639, 9.308, 7.932], [1.596, 1.596, 5.993], [2.631, 4.517, 15.979], [2.412, 4.269, 6.053], [5.517, 7.184, 11.22], [2.526, 3.931, 12.31], [9.667, 7.594, 5.69], [8.064, 9.692, 5.174], [3.033, 6.842, 9.297], [0.899, 9.18, 8.934], [7.376, 5.182, 8.184], [8.319, 6.129, 9.045], [2.054, 1.964, 10.726], [4.062, 3.095, 9.349], [4.269, 6.24, 21.584], [3.939, 7.99, 23.394], [2.791, 9.74, 22.968], [6.748, 4.49, 23.348], [8.082, 4.364, 19.423], [9.192, 7.993, 23.392], [6.791, 9.744, 21.389], [0.122, 2.708, 17.885], [0.127, 0.99, 21.862], [3.97, 7.571, 15.767], [5.384, 4.489, 21.87], [8.063, 2.679, 17.481], [2.794, 2.74, 22.966], [1.496, 4.496, 23.344], [4.211, 4.843, 16.132], [6.797, 6.234, 21.387], [9.51, 4.414, 15.846], [7.019, 9.726, 19.283], [4.267, 2.74, 21.575], [4.265, 9.743, 21.584], [9.518, 6.244, 21.579], [1.494, 0.99, 23.334], [9.192, 4.496, 23.395], [1.69, 9.921, 19.231], [5.681, 8.019, 19.592], [8.047, 6.24, 22.972], [5.382, 0.992, 21.873], [9.19, 0.986, 23.39], [8.045, 2.741, 22.977], [9.239, 0.944, 15.869], [1.541, 2.744, 21.382], [1.602, 2.86, 19.254], [4.301, 4.665, 18.288], [6.797, 2.741, 21.39], [3.338, 6.63, 18.411], [9.517, 2.744, 21.586], [0.407, 1.009, 19.746], [9.562, 0.978, 17.901], [9.511, 9.74, 21.574], [6.75, 7.99, 23.34], [9.457, 4.441, 17.904], [1.541, 9.737, 21.381], [1.546, 6.24, 21.382], [6.868, 2.697, 19.234], [7.084, 6.251, 19.292], [3.936, 0.995, 23.394], [4.71, 8.016, 17.566], [2.794, 6.239, 22.97], [2.908, 4.422, 19.788], [4.418, 0.852, 17.8], [1.65, 6.09, 19.262], [6.821, 4.285, 15.48], [0.29, 4.53, 19.69], [9.469, 7.921, 15.961], [0.132, 4.494, 21.867], [5.73, 6.102, 17.732], [1.498, 7.992, 23.339], [8.137, 1.013, 19.397], [0.722, 7.975, 19.62], [8.045, 9.74, 22.97], [6.748, 0.994, 23.349], [9.64, 7.954, 17.991], [5.809, 9.856, 17.546], [3.938, 4.486, 23.389], [0.131, 7.994, 21.864], [5.38, 7.992, 21.87], [6.536, 7.786, 15.983], [5.602, 0.888, 19.699], [5.66, 4.545, 19.794], [8.265, 8.016, 19.576], [8.606, 9.759, 13.962], [2.794, 1.265, 18.927], [8.092, 2.389, 13.202], [0.356, 9.796, 17.802], [3.342, 9.436, 18.18], [1.065, 5.289, 12.005], [3.631, 7.89, 12.877], [7.865, 2.645, 15.365], [5.992, 9.232, 12.997], [0.353, 6.186, 17.656], [8.496, 7.944, 11.004], [-0.195, 6.151, 15.38], [2.443, 3.342, 14.941], [7.695, 9.359, 15.782], [1.861, 5.859, 15.572], [2.457, 7.633, 14.403], [5.82, 5.975, 15.417], [6.771, 0.966, 14.97], [5.22, 2.773, 17.965], [8.352, 9.644, 17.679], [0.003, 0.159, 14.34], [2.345, 4.017, 17.509], [8.406, 6.249, 17.796], [1.326, 9.17, 14.454], [7.218, 0.312, 13.038]]}, "run_times": ["melt and quench of 2 cells with the learned potential PET-MAD, 64 runs (167 atoms): 2,352 to 5,204 s each on 4 vCPUs (AMD EPYC, Intel Xeon).", "r²SCAN relaxation, 128 runs (167 atoms): 99 to 1,208 s each on 16 vCPUs (AMD EPYC, Intel Xeon).", "HSE06 single point, 4 runs (167 atoms): 460 to 646 s each on 16 vCPUs (AMD EPYC)."]}